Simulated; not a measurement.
{"formula": "YRhGe3", "space_group": "I4mm", "property": "relaxed structure and formation energy", "method": {"name": "r²SCAN", "program": "dft", "known_error": "On alloys and other crystals with few anions or none in our tests, it missed measured formation enthalpies by 0.05 eV per atom and volumes by 1.5% on average. Its competing phases and elements may have used any of our builds. Put on one zero, their energies agreed within 0.13 meV per atom in nine of ten, but about one magnetic run in fifty ended in another state."}, "notes": ["A learned potential took the relaxation's first steps, and DFT finished it. No distortion of lower symmetry was looked for, except any that an order of spins or orbitals brings, so the crystal may be unstable against one.", "The hull is built from a list of measured and predicted phases of these elements, in the same method. Most of those were relaxed by a learned potential and then loosely by DFT, which in a few left the potential's cell as it was.", "In our tests the cohesive energies of 22 transition metals missed by 0.4 eV per atom on average, and a compound carries its elements' errors in proportion.", "The states at the Fermi level are averaged over about 0.1 eV.", "A label such as Ge1 counts that element's sites, in the structure's order.", "The formation energy is relative to hcp Y (ferromagnetic in r²SCAN, unlike the real metal; the moments lower that metal by about 40 meV per Y atom), fcc Rh and diamond Ge.", "Our list of phases has no other structure of this formula, so none was compared."], "structure": {"cell": {"a": 4.339, "c": 10.021}, "sites": [["Y", "2a", 0, 0, 0], ["Rh", "2a", 0, 0, 0.338], ["Ge", "2a", 0, 0, 0.5731], ["Ge", "4b", 0, 0.5, 0.2325]], "relaxed_in": "r²SCAN", "before_relaxation": {"source": "a calculated one from the Open Quantum Materials Database", "space_group": "I4mm", "cell": {"a": 4.367, "c": 10.112}, "sites": [["Y", "2a", 0, 0, 0], ["Rh", "2a", 0, 0, 0.3436], ["Ge", "2a", 0, 0, 0.5784], ["Ge", "4b", 0, 0.5, 0.2361]]}}, "values": {"formation_energy_eV_per_atom": -0.652, "energy_above_hull_meV_per_atom": 64, "cohesive_energy_eV_per_atom": 4.89, "band_gap_eV": 0.0, "states_at_fermi_level_per_eV_per_atom": 0.27, "unenhanced_sommerfeld_coefficient_mJ_per_K2_per_mol_of_atoms": 0.65, "density_g_per_cm3": 7.21, "volume_Å3_per_atom": 18.87, "magnetic_order": "none", "dimensions_of_bonding": 3, "is_polar": true, "nearest_neighbours_Å": {"Rh–Ge": 2.36, "Y–Ge": 3.15}, "neighbours": {"Y": "12 Ge (4 at 3.15, 4 at 3.18 and 4 at 3.45 Å) and 5 Rh (1 at 3.39 and 4 at 3.47 Å)", "Rh": "5 Ge (1 at 2.36 and 4 at 2.41 Å) and 5 Y (1 at 3.39 and 4 at 3.47 Å)", "Ge1": "1 Rh at 2.36 Å, 4 Ge at 2.69 Å and 4 Y at 3.15 Å", "Ge2": "2 Rh at 2.41 Å (128° apart), 2 Ge at 2.69 Å and 4 Y (2 at 3.18 and 2 at 3.45 Å) [4 more Ge at 3.07 Å]"}, "lowest_mixture_of_other_formulas": [{"formula": "YRhGe2", "space_group": "Immm", "share_of_atoms": 0.8, "formation_energy_eV_per_atom": -0.895, "structure_is_by_analogy": true}, {"formula": "Ge", "share_of_atoms": 0.2}], "energy_above_that_mixture_meV_per_atom": 64}, "notes_on_the_results": {"notes": ["The relaxed crystal is itself among the listed phases, one built by analogy with a form of CeRhGe₃.", "No lower state came from starting with parallel or opposed spins."]}, "run_times": {"relaxation_and_ground_state": ["The learned potential PET-MAD, first guess at the structure, which DFT may not use (5 atoms): 10 s on 4 vCPUs (AMD EPYC).", "r²SCAN single point, 11 runs: from 9 s (5 atoms, 432 k-points, light settings) to 63 s (10 atoms, 216 k-points, spin-polarised, light settings) on 4 vCPUs (Intel Xeon), summing to 4.2 min.", "r²SCAN single point (10 atoms, 256 k-points, spin-polarised, light settings): 14 s on 16 vCPUs (Intel Xeon).", "r²SCAN relaxation, 2 runs (5 atoms): 20 s (400 k-points, 5 steps) and 39 s (972 k-points, 4 steps) on 4 vCPUs (Intel Xeon).", "r²SCAN single point with band energies (5 atoms, 512 k-points, bands at 199 k-points): 25 s on 4 vCPUs (Intel Xeon).", "Together these used 27 vCPU-minutes."]}}